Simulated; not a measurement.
{"formula": "Y4NiAg", "space_group": "F-43m", "property": "electric field gradients and quadrupole couplings", "method": {"name": "r²SCAN", "program": "our DFT code", "known_error": "In our tests on 74 crystals, 83 quadrupole couplings of various elements lay typically 10% from the measured ones, and within 25% four times in five, though small ones can be far off."}, "notes": ["The gradients are for atoms at rest. Vzz is the tensor's principal value of largest size. A coupling is the size of eQVzz/h, for the isotope's tabulated quadrupole moment Q (Stone, IAEA, INDC(NDS)-0833, 2021). A site's number counts its element's sites in the structure's order.", "The gradient at Ni is less sure than the known error says. In our repeats of gradients over 0.3 × 10²¹ V/m² that passed our other checks, our DFT code's and VASP's sizes differed by over a quarter at 17 of 48 sites of Ni and 12 of 44 of Ir, against 4% of all others."], "caution": "Some of these results are doubtful; see the notes after them.", "values": {"sites": {"Y1": {"Vzz_1e21_V_per_m2": -2.39, "asymmetry": 0.0}, "Y2": {"Vzz_1e21_V_per_m2": 1.33, "asymmetry": 0.81}, "Y3": {"Vzz_1e21_V_per_m2": -6.1, "asymmetry": 0.04}, "Ni": {"Vzz_1e21_V_per_m2": 7.37, "asymmetry": 0.0, "Vzz_axis": "along ⟨111⟩", "isotope": "61Ni", "quadrupole_coupling_size_MHz": 28.9, "highest_NQR_line_MHz": 14.4}, "Ag": {"Vzz_1e21_V_per_m2": -0.61, "asymmetry": 0.0}}}, "structure": {"cell": {"a": 13.388}, "sites": [["Y", "16e", 0.1008, 0.1008, 0.1008], ["Y", "24f", 0.3138, 0, 0], ["Y", "24g", 0.5609, 0.25, 0.25], ["Ni", "16e", 0.893, 0.893, 0.893], ["Ag", "16e", 0.3309, 0.3309, 0.3309]], "relaxed_in": "r²SCAN", "starting_structure": "a calculated one from the Alexandria database"}, "ground_state": {"method": "r²SCAN", "program": "our DFT code", "energy_above_hull_meV_per_atom": 0, "magnetic_order": "none"}, "notes_on_the_results": {"notes": ["Among the atoms of Ni, Vzz lies along 4 different directions.", "By Löwdin's projections, Ni's d orbitals hold 8.87 electrons, and dxy + dx²−y² − (dxz + dyz)/2 − dz² is +0.01, with z along the axis of Vzz. These counts move charge from anions to cations, so they compare only between sites with like neighbours, and to about 0.03 electron. A positive imbalance makes Vzz more positive, but uneven p orbitals, which aren't counted, often outweigh it.", "At Y1, Y2, Y3 and Ag, a coarser mesh of k-points may change the gradient by up to a quarter, or by 0.04 × 10²¹ V/m² where it is small.", "Where the asymmetry is near 1, Vzz's sign and axis say little."]}, "run_times": {"this_property": ["Our DFT code, r²SCAN single point with electric field gradients, 2 runs (24 atoms): 27 s (6×6×6 k-mesh) and 34 s (7×7×7 k-mesh) on 16 vCPUs (Intel Xeon).", "Our DFT code, r²SCAN single point (24 atoms, 6×6×6 k-mesh): 38 s on 16 vCPUs (Intel Xeon).", "Together these used 26 vCPU-minutes."]}}